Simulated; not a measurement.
{"series": "Core levels after a step on several surfaces: RuCp₂ dissociates at its bond to Cp", "what_changes": "the surface", "about": "These values are gathered from the members' own records, and the series may have further members that aren't given here. A pair of members is compared in the methods that have both. The methods disagree on it if two put it in opposite orders, each by more than any stated margin, and it's otherwise too close to tell if one is within that margin. Signs are counted likewise. A percentage is null where the mean size is within the margin. Agreement between methods doesn't show that they're right.", "quantities": [{"quantity": "Ru 3d5/2 binding energy from the Fermi level, in eV", "methods_and_checks": ["Plane-wave PAW DFT in VASP 6.6.1, as the difference of total energies with and without a core hole, corrected on a surface for the hole's periodic images. Each functional takes the same structure, which r²SCAN+rVV10 in our DFT code relaxed, mostly from a learned potential's proposal. Each element's binding energies are tied to one measured line, so the functionals' agreement on their size shows little, and it's their changes between members that test them. The runs have a frozen core, and on our test molecules r²SCAN's 2p shifts of Al, Si, P and S were on average 6 to 7% larger than all-electron PySCF's, by up to 0.6 eV, and some metals' were off by as large a share or more. A small shift whose initial- and final-state parts nearly cancel can be off by a larger one. A member with unlike atoms of an element gives the sort that its note names. Unless the quantity names an element, that atom can be of another element from one member to the next, as the one that binds comes first. Outside metals each face has its own zero, its vacuum level, so a change of binding energy between faces includes that of their potentials, and spectra wouldn't show it as it stands. Members can differ in their site and coverage, and their own records have the known errors."], "members": [{"member": "Ir(111), with a quarter layer of O in fcc hollows (2×2)", "note": "3d5/2 of Ru in C5H5Ru, bonded to 5 C, and to O and 3 Ir of the surface; its sort is unchecked against measurements", "r²SCAN": 279.96, "RPBE": 279.91, "PBEsol": 279.89}, {"member": "Pt(111), with a quarter layer of O in fcc hollows (2×2)", "note": "3d5/2 of Ru in C5H5Ru, bonded to 5 C, and to O and 2 Pt of the surface; its own record has a doubt; its sort is unchecked against measurements", "r²SCAN": 280.26, "RPBE": 280.2, "PBEsol": 280.19}, {"member": "Ru(0001), with a quarter layer of O in hcp hollows (2×2)", "note": "3d5/2 of Ru in C5H5Ru, bonded to 5 C, and to O and Ru of the surface; its sort is unchecked against measurements", "r²SCAN": 279.73, "RPBE": 279.69, "PBEsol": 279.68}, {"member": "bare Al(111)", "note": "3d5/2 of Ru in C5H5Ru, bonded to 5 C, and to 4 Al of the surface; its sort is unchecked against measurements", "r²SCAN": 279.39, "RPBE": 279.39, "PBEsol": 279.34}, {"member": "bare Cu(111)", "note": "3d5/2 of Ru in C5H5Ru, bonded to 5 C, and to 4 Cu of the surface; its sort is unchecked against measurements", "r²SCAN": 279.41, "RPBE": 279.36, "PBEsol": 279.35}, {"member": "bare Ir(111)", "note": "3d5/2 of Ru in C5H5Ru, bonded to 5 C, and to 3 Ir of the surface; its sort is unchecked against measurements", "r²SCAN": 279.72, "RPBE": 279.7, "PBEsol": 279.69}, {"member": "bare Mo(110)", "note": "3d5/2 of Ru in C5H5Ru, bonded to 5 C, and to 4 Mo of the surface; its sort is unchecked against measurements", "r²SCAN": 279.58, "RPBE": 279.57, "PBEsol": 279.56}, {"member": "bare Pt(111)", "note": "3d5/2 of Ru in C5H5Ru, bonded to 5 C, and to 4 Pt of the surface; its own record has a doubt; its sort is unchecked against measurements", "r²SCAN": 279.68, "RPBE": 279.67, "PBEsol": 279.65}, {"member": "bare Rh(111)", "note": "3d5/2 of Ru in C5H5Ru, bonded to 5 C, and to 3 Rh of the surface; its sort is unchecked against measurements", "r²SCAN": 279.67, "RPBE": 279.66, "PBEsol": 279.67}, {"member": "bare Ru(0001)", "note": "3d5/2 of Ru in C5H5Ru, bonded to 5 C, and to 3 Ru of the surface; its sort is unchecked against measurements", "r²SCAN": 279.81, "RPBE": 279.79, "PBEsol": 279.79}, {"member": "bare Ta(110)", "note": "3d5/2 of Ru in C5H5Ru, bonded to 5 C, and to 4 Ta of the surface; its sort is unchecked against measurements", "r²SCAN": 279.52, "RPBE": 279.5, "PBEsol": 279.48}, {"member": "bare TiN(100)", "note": "3d5/2 of Ru in C5H5Ru, bonded to 5 C, and to N of the surface; its sort is unchecked against measurements", "r²SCAN": 279.59, "RPBE": 279.54, "PBEsol": 279.5}, {"member": "bare W(110)", "note": "3d5/2 of Ru in C5H5Ru, bonded to 5 C, and to 4 W of the surface; its sort is unchecked against measurements", "r²SCAN": 279.62, "RPBE": 279.6, "PBEsol": 279.58}], "agreement": {"margin": 0.1, "all methods": {"on_each_member's_sign": {"agree": 13, "disagree": 0}, "on_each_pair's_order": {"agree": 54, "disagree": 0, "too_close_to_tell": 24}}, "RPBE against r²SCAN": {"on_each_member's_sign": {"agree": 13, "disagree": 0}, "on_each_pair's_order": {"agree": 55, "disagree": 0, "too_close_to_tell": 23}, "mean_difference": -0.0277, "mean_absolute_difference_as_percent_of_the_mean_size": 0.0, "mean_absolute_difference_in_changes_between_members_as_percent_of_their_mean_size": 8.9}, "PBEsol against r²SCAN": {"on_each_member's_sign": {"agree": 13, "disagree": 0}, "on_each_pair's_order": {"agree": 54, "disagree": 0, "too_close_to_tell": 24}, "mean_difference": -0.0438, "mean_absolute_difference_as_percent_of_the_mean_size": 0.0, "mean_absolute_difference_in_changes_between_members_as_percent_of_their_mean_size": 11.4}}}, {"quantity": "C 1s binding energy from the Fermi level, in eV", "methods_and_checks": ["Plane-wave PAW DFT in VASP 6.6.1, as the difference of total energies with and without a core hole, corrected on a surface for the hole's periodic images. Each functional takes the same structure, which r²SCAN+rVV10 in our DFT code relaxed, mostly from a learned potential's proposal. Each element's binding energies are tied to one measured line, so the functionals' agreement on their size shows little, and it's their changes between members that test them. The runs have a frozen core, and on our test molecules r²SCAN's 2p shifts of Al, Si, P and S were on average 6 to 7% larger than all-electron PySCF's, by up to 0.6 eV, and some metals' were off by as large a share or more. A small shift whose initial- and final-state parts nearly cancel can be off by a larger one. A member with unlike atoms of an element gives the sort that its note names. Unless the quantity names an element, that atom can be of another element from one member to the next, as the one that binds comes first. Outside metals each face has its own zero, its vacuum level, so a change of binding energy between faces includes that of their potentials, and spectra wouldn't show it as it stands. Members can differ in their site and coverage, and their own records have the known errors."], "members": [{"member": "Ir(111), with a quarter layer of O in fcc hollows (2×2)", "note": "1s of C in C5H5, bonded to H and 2 C, and to Ir of the surface; its sort is unchecked against measurements", "r²SCAN": 284.08, "RPBE": 284.13, "PBEsol": 284.22}, {"member": "Pt(111), with a quarter layer of O in fcc hollows (2×2)", "note": "1s of C in C5H5, bonded to H and 2 C, and to Pt of the surface; its own record has a doubt; its sort is unchecked against measurements", "r²SCAN": 283.71, "RPBE": 283.79, "PBEsol": 283.88}, {"member": "Ru(0001), with a quarter layer of O in hcp hollows (2×2)", "note": "1s of C in C5H5, bonded to H and 2 C, and to Ru of the surface; the mean of 3 at 283.98 and 2 at 284.31 in r²SCAN; its sort is unchecked against measurements", "r²SCAN": 284.11, "RPBE": 284.13, "PBEsol": 284.22}, {"member": "bare Al(111)", "note": "1s of C in C5H5, bonded to H and 2 C, and to Al of the surface; its sort is unchecked against measurements", "r²SCAN": 284.26, "RPBE": 284.23, "PBEsol": 284.34}, {"member": "bare Cu(111)", "note": "1s of C in C5H5, bonded to H and 2 C, and to Cu of the surface; its sort is unchecked against measurements", "r²SCAN": 284.13, "RPBE": 284.13, "PBEsol": 284.19}, {"member": "bare Ir(111)", "note": "1s of C in C5H5, bonded to H and 2 C, and to Ir of the surface; the mean of 1 at 283.91 and 4 at 284.31 in r²SCAN; its sort is unchecked against measurements", "r²SCAN": 284.23, "RPBE": 284.26, "PBEsol": 284.35}, {"member": "bare Mo(110)", "note": "1s of C in C5H5, bonded to H and 2 C, and to 2 Mo of the surface; its sort is unchecked against measurements", "r²SCAN": 284.24, "RPBE": 284.27, "PBEsol": 284.39}, {"member": "bare Pt(111)", "note": "1s of C in C5H5, bonded to H and 2 C, and to Pt of the surface; its own record has a doubt; its sort is unchecked against measurements", "r²SCAN": 284.35, "RPBE": 284.36, "PBEsol": 284.44}, {"member": "bare Rh(111)", "note": "1s of C in C5H5, bonded to H and 2 C, and to Rh of the surface; its sort is unchecked against measurements", "r²SCAN": 284.21, "RPBE": 284.23, "PBEsol": 284.31}, {"member": "bare Ru(0001)", "note": "1s of C in C5H5, bonded to H and 2 C, and to 2 Ru of the surface; its sort is unchecked against measurements", "r²SCAN": 284.5, "RPBE": 284.49, "PBEsol": 284.59}, {"member": "bare Ta(110)", "note": "1s of C in C5H5, bonded to H and 2 C, and to 2 Ta of the surface; its sort is unchecked against measurements", "r²SCAN": 284.06, "RPBE": 284.13, "PBEsol": 284.25}, {"member": "bare TiN(100)", "note": "1s of C in C5H5, bonded to H and 2 C, and to Ti of the surface; its sort is unchecked against measurements", "r²SCAN": 284.42, "RPBE": 284.36, "PBEsol": 284.41}, {"member": "bare W(110)", "note": "1s of C in C5H5, bonded to H and 2 C, and to W of the surface; the mean of 2 at 283.63 and 2 at 284.17 in r²SCAN; its sort is unchecked against measurements", "r²SCAN": 283.9, "RPBE": 283.94, "PBEsol": 284.06}], "agreement": {"margin": 0.1, "all methods": {"on_each_member's_sign": {"agree": 13, "disagree": 0}, "on_each_pair's_order": {"agree": 47, "disagree": 0, "too_close_to_tell": 31}}, "RPBE against r²SCAN": {"on_each_member's_sign": {"agree": 13, "disagree": 0}, "on_each_pair's_order": {"agree": 50, "disagree": 0, "too_close_to_tell": 28}, "mean_difference": 0.0192, "mean_absolute_difference_as_percent_of_the_mean_size": 0.0, "mean_absolute_difference_in_changes_between_members_as_percent_of_their_mean_size": 18.6}, "PBEsol against r²SCAN": {"on_each_member's_sign": {"agree": 13, "disagree": 0}, "on_each_pair's_order": {"agree": 50, "disagree": 0, "too_close_to_tell": 28}, "mean_difference": 0.112, "mean_absolute_difference_as_percent_of_the_mean_size": 0.0, "mean_absolute_difference_in_changes_between_members_as_percent_of_their_mean_size": 25.2}}}, {"quantity": "shift from the substrate's own line, of a surface atom that the species has changed, in eV", "methods_and_checks": ["Plane-wave PAW DFT in VASP 6.6.1, as the difference of total energies with and without a core hole, corrected on a surface for the hole's periodic images. Each functional takes the same structure, which r²SCAN+rVV10 in our DFT code relaxed, mostly from a learned potential's proposal. Each element's binding energies are tied to one measured line, so the functionals' agreement on their size shows little, and it's their changes between members that test them. The runs have a frozen core, and on our test molecules r²SCAN's 2p shifts of Al, Si, P and S were on average 6 to 7% larger than all-electron PySCF's, by up to 0.6 eV, and some metals' were off by as large a share or more. A small shift whose initial- and final-state parts nearly cancel can be off by a larger one. A member with unlike atoms of an element gives the sort that its note names. Unless the quantity names an element, that atom can be of another element from one member to the next, as the one that binds comes first. Outside metals each face has its own zero, its vacuum level, so a change of binding energy between faces includes that of their potentials, and spectra wouldn't show it as it stands. Members can differ in their site and coverage, and their own records have the known errors."], "members": [{"member": "Ir(111), with a quarter layer of O in fcc hollows (2×2)", "note": "4f7/2 of surface Ir bonded to 9 Ir, and to C of the species; its sort is unchecked against measurements", "r²SCAN": -0.24, "RPBE": -0.24, "PBEsol": -0.24}, {"member": "Pt(111), with a quarter layer of O in fcc hollows (2×2)", "note": "4f7/2 of surface Pt bonded to 9 Pt, and to C of the species; its own record has a doubt; its sort is unchecked against measurements", "r²SCAN": 0.21, "RPBE": 0.15, "PBEsol": 0.13}, {"member": "Ru(0001), with a quarter layer of O in hcp hollows (2×2)", "note": "3d5/2 of surface Ru bonded to 9 Ru, and to C of the species; its sort is unchecked against measurements", "r²SCAN": -0.35, "RPBE": -0.31, "PBEsol": -0.3}, {"member": "bare Al(111)", "note": "2p3/2 of surface Al bonded to 7 Al, and to C of the species; its sort is unchecked against measurements", "r²SCAN": 0.33, "RPBE": 0.37, "PBEsol": 0.38}, {"member": "bare Cu(111)", "note": "2p3/2 of surface Cu bonded to 9 Cu, and to C of the species; its sort is unchecked against measurements", "r²SCAN": -0.03, "RPBE": -0.04, "PBEsol": -0.03}, {"member": "bare Ir(111)", "note": "4f7/2 of surface Ir bonded to 9 Ir, and to C of the species; its sort is unchecked against measurements", "r²SCAN": -0.28, "RPBE": -0.27, "PBEsol": -0.27}, {"member": "bare Mo(110)", "note": "3d5/2 of surface Mo bonded to 10 Mo, and to 3 C of the species; its sort is unchecked against measurements", "r²SCAN": -0.12, "RPBE": -0.13, "PBEsol": -0.12}, {"member": "bare Pt(111)", "note": "4f7/2 of surface Pt bonded to 9 Pt, and to C of the species; its own record has a doubt; its sort is unchecked against measurements", "r²SCAN": 0.43, "RPBE": 0.36, "PBEsol": 0.34}, {"member": "bare Rh(111)", "note": "3d5/2 of surface Rh bonded to 9 Rh, and to C of the species; its sort is unchecked against measurements", "r²SCAN": -0.2, "RPBE": -0.21, "PBEsol": -0.22}, {"member": "bare Ru(0001)", "note": "3d5/2 of surface Ru bonded to 9 Ru, and to 2 C of the species; its sort is unchecked against measurements", "r²SCAN": -0.28, "RPBE": -0.26, "PBEsol": -0.25}, {"member": "bare Ta(110)", "note": "4f7/2 of surface Ta bonded to 10 Ta, and to 3 C of the species; its sort is unchecked against measurements", "r²SCAN": 0.48, "RPBE": 0.46, "PBEsol": 0.45}, {"member": "bare TiN(100)", "note": "2p3/2 of surface Ti bonded to 5 N, and to C of the species; its sort is unchecked against measurements", "r²SCAN": 0.2, "RPBE": 0.15, "PBEsol": 0.15}, {"member": "bare W(110)", "note": "4f7/2 of surface W bonded to 10 W, and to 2 C of the species; its sort is unchecked against measurements", "r²SCAN": -0.1, "RPBE": -0.1, "PBEsol": -0.1}], "agreement": {"margin": 0.1, "all methods": {"on_each_member's_sign": {"agree": 11, "disagree": 0, "too_close_to_tell": 2}, "on_each_pair's_order": {"agree": 59, "disagree": 0, "too_close_to_tell": 19}}, "RPBE against r²SCAN": {"on_each_member's_sign": {"agree": 11, "disagree": 0, "too_close_to_tell": 2}, "on_each_pair's_order": {"agree": 59, "disagree": 0, "too_close_to_tell": 19}, "mean_difference": -0.00923, "mean_absolute_difference_as_percent_of_the_mean_size": 10.5, "mean_absolute_difference_in_changes_between_members_as_percent_of_their_mean_size": 11.8}, "PBEsol against r²SCAN": {"on_each_member's_sign": {"agree": 11, "disagree": 0, "too_close_to_tell": 2}, "on_each_pair's_order": {"agree": 59, "disagree": 0, "too_close_to_tell": 19}, "mean_difference": -0.01, "mean_absolute_difference_as_percent_of_the_mean_size": 12.6, "mean_absolute_difference_in_changes_between_members_as_percent_of_their_mean_size": 14.9}}}]}